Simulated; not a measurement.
{"formula": "Li2Ba2ThS5", "space_group": "C2/m", "property": "effective masses", "method": {"name": "r²SCAN+rVV10 without spin–orbit coupling or phonons, as the bare bands' conductivity masses, averaged over each edge's carriers at 300 K", "program": "The DFT code and BoltzTraP2 26.3.1", "known_error": "We have no test on the bands of thorium, whose masses depend strongly on the functional."}, "notes": ["A carrier's mass is the harmonic mean over directions.", "The distance to the next band is the least at one k-point, among the states within 0.1 eV of the edge.", "In reality an actinide's 5f bands are much changed by spin–orbit coupling and by correlation, which are left out, so the figures for any edge that is made of them are only a rough guide.", "Coordinates of k are in the reciprocal axes of the conventional cell.", "The remaining notes are on the crystal's structure and ground state.", "The gap in r²SCAN+rVV10 is typically 20 to 30% too narrow, by our tests."], "values": {"electron_mass_mₑ": 0.62, "electron_masses_by_direction_mₑ": {"along b": 0.44, "at 10° from a": 0.6, "at 10° from the normal to the ab plane": 1.1}, "electron_density_of_states_mass_mₑ": 0.64, "effective_density_of_conduction_states_at_300_K_per_cm3": 1.3e+19, "conduction_bottom_at": "zone-boundary point k = (1, 0, 0)", "distance_to_the_next_conduction_band_eV": 1.02, "hole_mass_mₑ": 1.0, "hole_masses_by_direction_mₑ": {"at 13° from the normal to the ab plane": 0.39, "along b": 4.2, "at 13° from a": 6.7}, "hole_density_of_states_mass_mₑ": 2.0, "effective_density_of_valence_states_at_300_K_per_cm3": 6.9e+19, "valence_top_at": "Γ", "distance_to_the_next_valence_band_eV": 0.06}, "structure": {"cell": {"a": 13.655, "b": 4.226, "c": 9.674, "beta": 117.62}, "sites": [["Li", "4i", 0.4289, 0, 0.6738], ["Ba", "4i", 0.172, 0, 0.705], ["Th", "2a", 0, 0, 0], ["S", "2d", 0, 0.5, 0.5], ["S", "4i", 0.1552, 0, 0.3075], ["S", "4i", 0.391, 0, 0.0664]], "relaxed_in": "r²SCAN+rVV10", "starting_structure": "a calculated one, made by putting other elements into a structure from the Materials Project or the Crystallography Open Database and relaxing it with the learned potential PET-OMat"}, "ground_state": {"method": "r²SCAN+rVV10", "program": "dft", "energy_above_hull_meV_per_atom": 0, "magnetic_order": "none"}, "run_times": {"this_property": ["r²SCAN+rVV10 single point with band energies, 6 runs (10 atoms, 48 k-points): from 5 s (bands at 69 k-points) to 31 s (bands at 320 k-points) on 16 vCPUs (Intel Xeon), summing to 89 s.", "BoltzTraP2, band interpolation and Boltzmann transport (10 atoms, 4 bands, 633 irreducible k-points): 27 s on 4 vCPUs (AMD EPYC).", "Together these used 26 vCPU-minutes."]}}